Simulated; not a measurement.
{"formula": "AgAlGe2O6", "space_group": "C2/c", "property": "point defect", "of": {"defect": "interstitial O"}, "method": {"name": "r²SCAN supercell at one k-point, searched from several starting structures in PBEsol, corrected for its size, and set against HSE06's band edges", "program": "VASP 6.6.1, with our DFT code for the band edges and the permittivity, and pydefect 0.10.1 for the correction", "known_error": "This sort of defect wasn't checked systematically, but donors' levels deeper than 0.1 eV were 0.4 eV from measured ones on average, and anion vacancies' 0.6 eV, and localised holes were up to 0.8 eV too deep; formation energies were 0.5 eV off for Schottky and Frenkel pairs, nearly all in halides, and a like calculation of neutral oxygen vacancies was 0.8 eV off."}, "notes": ["Charges from 0 to −2 were calculated, in a supercell of 80 atoms whose images lie 10.2 Å apart. There, at one mean-value k-point, away from Γ, VASP relaxed nine defect structures with PBEsol, and then, with r²SCAN, the best at each charge that the defect held. A relaxation stops, often at its first step in the second functional, once it is predicted to gain under 4 meV more in the first or 8 meV in the second, and that gain is counted. One that runs out of steps may have up to 50 meV left. The size correction (after Kumagai and Oba) uses a static permittivity of 6.1 to 8.9 by axis.", "Only its likeliest places were calculated, so a lower one may have been missed. Only the nearest neighbours are listed, so longer bonds may be left out. HSE06 often makes so wide a gap too narrow, by a few tenths of an eV or, in the widest, by over 2 eV, so levels may lie further from one edge or both than is given, and one just inside the true gap may be missed. The edges' error also passes into the formation energies of charged states, and of those with a shallow or localised carrier.", "The remaining notes are on the crystal's structure and ground state.", "r²SCAN puts Cu's and Ag's filled d levels too high, so such a compound's gap is typically 0.8 to 1.5 eV too narrow, and can close."], "caution": "Some of these results are doubtful; see the notes after them.", "values": {"host_band_gap_eV": 3.24, "stable_charges": [0, -1, -2], "further_charges_may_be_stable": true, "transition_levels": [{"charges": "0/-1", "above_valence_band_eV": null, "below_conduction_band_eV": null}, {"charges": "-1/-2", "above_valence_band_eV": 2.12, "below_conduction_band_eV": 1.12, "kind": "hole localised at the defect"}], "formation_energy_with_fermi_level_at_valence_band_top_eV": {"0": 2.6, "-1": 3.1, "-2": 5.22}, "formation_energy_with_fermi_level_in_mid_gap_eV": 1.48, "growth_for_these_energies": {"chemical_potentials_from_elements_at_0_K_eV": {"O": -0.82}, "in_equilibrium_with": ["the phases into which the crystal would decompose, in its place", "elemental Ag", "solid GeO₂ from the Materials Project", "solid AgAlO₂ from the Materials Project", "solid Al₂GeO₅ (structure by analogy)"]}, "unpaired_electrons": {"0": 0, "-1": 1, "-2": 0}, "capture_of_a_carrier": {"charge_before": -1, "captures": "electron", "zero_phonon_line_eV": 1.12, "relaxation_energy_eV": 0.98, "mean_phonon_energy_meV": 59, "huang_rhys_factor": 16.7, "classical_barrier_to_nonradiative_capture_eV": 0.0, "emission_peak_if_radiative_eV": null, "emission_width_at_300_K_eV": null}}, "structure": {"cell": {"a": 9.997, "b": 10.932, "c": 5.432, "beta": 112.04}, "sites": [["Ag", "4e", 0, 0.0978, 0.25], ["Al", "4e", 0, 0.7855, 0.25], ["Ge", "8f", 0.1907, 0.417, 0.1875], ["O", "8f", 0.0928, 0.2894, 0.045], ["O", "8f", 0.1233, 0.1125, 0.6932], ["O", "8f", 0.1537, 0.4577, 0.4688]], "relaxed_in": "r²SCAN", "starting_structure": "a calculated one from the Alexandria database"}, "ground_state": {"method": "r²SCAN", "program": "our DFT code", "energy_above_hull_meV_per_atom": 75, "magnetic_order": "none"}, "notes_on_the_results": {"notes": ["Aligned by the mean electrostatic potential, HSE06's valence-band top lies 0.90 eV below r²SCAN's, and its conduction-band bottom 0.40 eV above r²SCAN's, whose gap is 1.94 eV with the supercell's settings. Unless it is said below, a deep level stays put while those edges move, so its depth changes by that edge's shift.", "The level (0/−1) isn't settled, since if the localised hole comes out too deep, it comes out too near the valence band. The crossing (0/−2) doesn't depend on that, and lies 1.31 eV above the valence-band top. At the level (−1/−2) the hole is localised on a single Ag (one with 4 O neighbours). Its energy is taken from the orbital that it empties, in the distorted cell with that orbital filled, since r²SCAN would spread it out, and moves with the valence-band top from r²SCAN to HSE06.", "At a charge of −2, it has 2 Ge at 1.91 to 1.94 Å and 1 Al at 1.95 Å, and one O atom has moved 0.9 Å away from it. At a charge of 0, it has 2 Ag at 2.09 Å and 2 Ge at 2.19 to 2.30 Å, and 2 Ag atoms have moved 0.9 Å towards it. At a charge of −1 the defect has the localised hole. 67% of its orbital is on one Ag, with 18% in all on two O nearby. The Ag's 4 bonds to O, of 2.33 to 2.60 Å, change by between −0.28 and +0.04 Å.", "By these energies the crystal can't form from O₂ at 1000 K and 1 bar (−1.10 eV for O), so, of the growths that its competing phases allow, the one that needs the least of that gas is taken, whether or not it is the best. These energies put the crystal 75 meV per atom above its competing phases of other formulas, so it is taken as level with them, which narrows the chemical potentials' range or fixes them. From its element at 0 K, whatever else that would form, it costs 0.82 eV less.", "At a charge of −1 the defect can capture an electron from the conduction-band bottom, which frees 1.12 eV. The atoms then move, by 4.5 amu^½ Å in mass-weighted distance, and give 0.98 eV to phonons, so the emission peaks at 0.13 eV. Of that relaxation, 0.29 eV is the correction for the cell's size, mostly for the ions' polarisation beyond it. The motion and its forces are only those within the cell. By the forces that set off that motion, the phonons' mean energy is 59 meV, and so the Huang–Rhys factor is 17. That makes the band 0.57 eV wide at half its height in the cold, and 0.63 eV at 300 K. The two states' parabolas cross 0.00 eV up, which is the classical barrier to capture without light. Any error in HSE06's gap passes into these energies. Stiff modes rule the phonons' mean energy, so the Huang–Rhys factor is a lower bound. By these energies so much of what the capture frees goes to phonons that it would hardly give light, so its peak and width are only for information. In our tests in GaN, this method's emission peaks were 0.15 to 0.9 eV too low.", "No run was made at a positive charge, since the search stops where PBEsol shows no level of the defect's own for more holes, so such a state isn't ruled out.", "By this method a hole also traps itself in the perfect crystal, by 0.72 eV, so no more than the rest of its depth binds it to the defect.", "These numbers aren't settled, and are only for information. Counted from the valence-band top, the runs put the level (0/−1) at 0.50 eV.", "With the Fermi level less than 0.63 eV below the conduction-band bottom its energy is below zero, so it would form until it had pushed the Fermi level back. No growth is in equilibrium with so unstable a crystal. Its own atoms' chemical potentials are on average 0.07 eV higher than those that are used, and one element's may be many times that, which would shift the formation energies, but not the levels."]}, "run_times": {"this_property": ["Our DFT code, r²SCAN single point (20 atoms, 36 k-points): 11 s on 4 vCPUs (AMD EPYC).", "Our DFT code, HSE06 single point with band energies (20 atoms, 36 k-points, bands at 1 k-point): 84 s on 16 vCPUs (AMD EPYC).", "Our DFT code, r²SCAN single point with band energies (20 atoms, 75 k-points, bands at 4 k-points): 15 s on 4 vCPUs (AMD EPYC).", "Our DFT code, r²SCAN DFPT Γ-point phonons, permittivity and Born charges with their ground state (20 atoms, 60 k-points, further k-points of its own for the field's response): 91 s on 16 vCPUs (AMD EPYC).", "pydefect, finite-size charge corrections, 13 runs: 2 to 6 s each on 4 vCPUs (AMD EPYC), summing to 47 s.", "Its runs, timed or not, include those on the perfect crystal, and any on an element, but not those behind its hull of competing phases."]}}